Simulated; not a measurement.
{"material": "amorphous Ge₄₈Te₂₉Se₂₃", "nominal_atomic_percent": {"Ge": 48.0, "Se": 23.0, "Te": 29.0}, "how_its_cells_were_made": "A learned potential (a NEP) cooled 6 melts of about 100 atoms (starting temperature 1200 K) at 0.7 K/ps, under 0.3 GPa, and another, PET-MAD, annealed them. VASP, in r²SCAN+rVV10 without spin, then relaxed each glass's atoms and volume at 0 K. The melts were cooled under a load, which was chosen to bring six trial glasses near their measured densities. So fast a quench leaves more disorder than a real glass has, and the composition may really crystallise or unmix.", "cells": 6, "density": {"method": "The volume that VASP's r²SCAN+rVV10 gave after the learned potential's quench.", "known_error": "It was about 4% under the measured density in 32 chalcogenide glasses and films.", "g_per_cm3": 5.23}, "thermal_conductivity": {"method": "Calculated by the harmonic theory of Allen and Feldman, in r²SCAN+rVV10 without spin, by our plane-wave PAW DFT code. That relaxed each cell's atoms again at its volume, to 0.003 eV/Å, and found its force constants by perturbation theory, at 300 eV and Γ. They were interpolated to 4×4×4 wavevectors, with the long-ranged forces of the Born charges. Those forces are left out in cells 1, 5 and 6, where the filled and empty levels at that k-point, which may be a defect's, lie within 0.5 eV, and the levels there are smeared by 0.05 eV. A mode's diffusivity sums its couplings to the others by the heat flux, and we gave that sum's delta function a Gaussian's standard deviation of 0.35 to 0.36 meV, which is four spacings of the lower half of the modes. The modes have Bose–Einstein statistics, and the structure is frozen at every temperature. Anharmonicity, the long free paths of sound waves, any electrons' heat and a film's interfaces are left out.", "known_error": "It usually reads low, and it failed its check on changes. For about 35 chalcogenide glasses and films at room temperature, it gave a median of about 0.75 of the measured value, and 0.6 to 1.15 for eight in ten. Most bulk selenides read about 0.7, as did Ge₂Sb₂Te₅, the best-measured film, while one laboratory's films and two Te-rich glasses mostly read high. It followed the changes among bulk Ge–Ga–Se glasses, but among like tellurides it did worse than assuming none. Other temperatures are unchecked, and many such glasses soften or crystallise below 600 K.", "numerical_tests": "In tests on about ten chalcogenide cells, another k-point moved the value at 300 K by up to 4%, and the recommended 500 eV by about 1% at most. Leaving out the Born charges' forces lowered it by 2 to 6%. VASP's force constants, with our own sum, gave 7% more in one cell. Twice the atoms moved GeSe₂'s by −1 ± 3%.", "cautions": ["Some of these results are doubtful; see the notes after them."], "at_300_k_w_per_m_k": 0.183, "its_standard_error_over_the_cells": 0.007, "by_cell_at_300_k_w_per_m_k": {"1": 0.204, "2": 0.166, "3": 0.178, "4": 0.171, "5": 0.203, "6": 0.175}, "thermal_diffusivity_at_300_k_mm2_per_s": 0.131, "by_temperature_w_per_m_k": {"100 K": 0.167, "150 K": 0.176, "200 K": 0.18, "250 K": 0.182, "300 K": 0.183, "400 K": 0.184, "500 K": 0.184, "600 K": 0.185}, "notes_on_the_results": {"cautions": ["In cell 1, some interpolated modes away from Γ are imaginary, and are left out."]}}, "minimum_thermal_conductivity": {"method": "Cahill and Pohl's formula, for comparison, with the speeds of sound from Voigt's averages of VASP's r²SCAN+rVV10 elastic constants. For those a learned potential proposed how the ions follow a strain.", "known_error": "It reads high. For about 35 chalcogenides, the value at 300 K was a median 1.3 times the measured one, and 1.1 to 2.1 for eight in ten. Such cells' Young's moduli average about 14% under the measured ones, so the speeds are probably a little low.", "longitudinal_and_transverse_speeds_km_per_s": [2.66, 1.49], "at_300_k_w_per_m_k": 0.33, "at_high_temperature_w_per_m_k": 0.34}, "thermodynamics": {"method": "Our harmonic sums over the same r²SCAN+rVV10 modes of our DFT code, at constant volume.", "known_error": "They weren't checked against measurements. They leave out anharmonicity, expansion, the glass transition and the configurational entropy.", "heat_capacity_j_per_g_k": {"100 K": 0.209, "150 K": 0.241, "200 K": 0.255, "250 K": 0.263, "300 K": 0.267, "400 K": 0.271, "500 K": 0.273, "600 K": 0.274}, "vibrational_entropy_at_300_k_j_per_k_and_mole_of_atoms": 43.5, "zero_point_energy_mev_per_atom": 22.9}, "vibrations": {"method": "Our sums over the same harmonic r²SCAN+rVV10 modes and Allen–Feldman diffusivities of our DFT code, with the cells pooled. A participation ratio is 1 where all atoms share a mode's energy equally.", "known_error": "They weren't checked against measurements. In four cells of various glasses, VASP's wavenumbers agreed within about 5 cm⁻¹ (root mean square). So small a cell describes the lowest band poorly, and overstates a localised mode's participation ratio.", "columns": ["per cent of the modes", "their mean diffusivity in mm²/s", "per cent of the conductivity at 300 K", "their mean participation ratio at Γ", "per cent of the infrared intensity at Γ, by the Born charges of cells 2, 3 and 4"], "by_wavenumber_per_cm": {"0 to 20": [1.8, 0.607, 8.8, 0.34, 0.4], "20 to 40": [8.3, 0.328, 21.4, 0.45, 3.1], "40 to 60": [12.3, 0.233, 22.7, 0.47, 4.1], "60 to 80": [13.1, 0.174, 17.9, 0.48, 6.2], "80 to 100": [11.2, 0.127, 11.1, 0.43, 7.3], "100 to 120": [7.2, 0.086, 4.8, 0.3, 6.8], "120 to 140": [6.2, 0.067, 3.2, 0.25, 9.9], "140 to 160": [7.9, 0.057, 3.4, 0.24, 13.1], "160 to 180": [8.0, 0.049, 2.9, 0.21, 12.4], "180 to 200": [6.5, 0.032, 1.5, 0.16, 9.4], "200 to 220": [6.0, 0.026, 1.1, 0.12, 8.8], "220 to 240": [4.7, 0.022, 0.7, 0.1, 8.9], "240 to 260": [3.0, 0.012, 0.3, 0.08, 3.9], "260 to 280": [3.0, 0.007, 0.1, 0.06, 4.4], "280 to 300": [0.8, 0.002, 0.0, 0.03, 1.3]}}, "dielectric_response": {"method": "Perturbation theory in r²SCAN+rVV10 by our DFT code, on one shifted k-point, with the ions' part from the harmonic modes at Γ. One soft mode can dominate that part in a cell, so these are medians over cells 2, 3 and 4.", "known_error": "These weren't checked against measurements, and defect levels in a quenched cell's gap can inflate them. In 99 chalcogenide cells the electronic constant was a median 6% above that of a method in VASP, and the static one 9%. In cells 2, 3 and 4, the program warned that the k-points may be too few for this response.", "electronic_dielectric_constant": 16.1, "static_dielectric_constant": 29.8, "mean_born_charges_e": {"Ge": 2.18, "Se": -2.15, "Te": -1.92}}, "run_times": ["r²SCAN+rVV10 relaxation, perturbation theory and Allen–Feldman sums in our DFT code, 3 runs (100 atoms): 924 to 956 s each on 16 vCPUs (AMD EPYC).", "r²SCAN+rVV10 relaxation, perturbation theory with a field and Allen–Feldman sums in our DFT code, 3 runs (100 atoms): 952 to 1,133 s each on 16 vCPUs (AMD EPYC)."]}